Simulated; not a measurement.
{"formula": "BaB2S4", "space_group": "R-3", "property": "band gap", "method": {"name": "HSE06, without phonons or spin–orbit coupling, but for the values that name the coupling", "program": "dft", "known_error": "In our tests on 150 semiconductors to which it gave 1 to 4 eV, HSE06 missed the measured gap by 0.3 eV on average, and was up to about 1 eV too narrow in ionic ones."}, "notes": ["HSE06's band edges were sought on its k-mesh, at points where the ground state's bands lie at or near their edges, and where its own levels pointed to a narrower gap. So a place that symmetry doesn't fix is usually taken from those bands, and is only rough.", "Coordinates of k are in the reciprocal axes of the conventional cell."], "caution": "The crystal's structure or ground state is in some doubt; see the notes after the results.", "structure": {"cell": {"a": 8.825, "c": 22.445}, "sites": [["Ba", "3a", 0, 0, 0], ["Ba", "6c", 0, 0, 0.1998], ["B", "18f", 0.0328, 0.2133, 0.5806], ["S", "18f", 0.0347, 0.2274, 0.415], ["S", "18f", 0.0357, 0.2775, 0.9052]], "relaxed_in": "r²SCAN+rVV10", "starting_structure": "a guess, made by putting other elements into another crystal's structure, and relaxing or resizing it with learned potentials"}, "values": {"band_gap_eV": 3.88, "gap_type": "indirect", "valence_top_at": "near k = (0.63, −0.35, 0.47)", "conduction_bottom_at": "zone-boundary point k = (0, 0.5, 1)", "least_direct_gap_eV": 3.92, "least_direct_gap_at": "near k = (0.59, −0.4, 0.63)", "band_gap_with_spin_orbit_eV": 3.88}, "ground_state": {"method": "r²SCAN+rVV10", "program": "dft", "energy_above_hull_meV_per_atom": 34, "band_gap_eV": 3.17, "magnetic_order": "none"}, "notes_on_the_results": {"notes": ["At their nearest, the two edges' k-points lie 0.25 Å⁻¹ apart.", "Spin–orbit coupling doesn't change the gap in r²SCAN on this structure, and so is taken not to change HSE06's.", "The remaining notes are on the crystal's structure and ground state.", "The crystal lies 34 meV per atom above another structure of this formula, a measured one (COD 1510637) in space group Cc."]}, "run_times": {"this_property": ["HSE06 single point with band energies (21 atoms, 16 k-points, bands at 4 k-points): 22 s on 16 vCPUs (AMD EPYC).", "r²SCAN single point (21 atoms, 25 k-points): 5 s on 4 vCPUs (AMD EPYC).", "r²SCAN single point (21 atoms, 98 k-points): 7 s on 16 vCPUs (AMD EPYC).", "r²SCAN single point with band energies, 3 runs (21 atoms, 25 k-points): from 7 s (bands at 30 k-points) to 10 s (bands at 45 k-points) on 16 vCPUs (AMD EPYC), summing to 26 s.", "r²SCAN+SOC single point with band energies (21 atoms, 25 k-points, with a search for the band edges over many further k-points): 22 s on 16 vCPUs (AMD EPYC).", "Together these used 21 vCPU-minutes.", "Of these, the runs added for a study of the band edges with spin–orbit coupling (methods run: r²SCAN, r²SCAN+SOC) used 15 vCPU-minutes.", "A calculation may also rest on runs that weren't added for it."]}}